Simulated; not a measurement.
{"formula": "PuIrIn5", "space_group": "P4/mmm", "property": "Mössbauer parameters", "of": {"nucleus": "193Ir"}, "method": {"name": "r²SCAN", "program": "dft", "known_error": "These runs use the DFT code's usual PAW data, as the ground state did."}, "notes": ["The hyperfine field rests on the calculated magnetic order, leaves out its orbital and dipolar parts, which can be as large, and isn't given as a value. It has hardly been tested at this nucleus, and may be several times off.", "Spin–orbit coupling is left out, which can move the gradients at and beside Pu, Ir and In. In our tests it moved some heavy elements' by next to nothing, and Bi's in Bi₂Se₃ by over half.", "The gradients are those of the magnetic state, whose order, uneven filling of the orbitals or slight distortion can give a site a gradient or an asymmetry that the structure's symmetry forbids.", "The remaining notes are on the crystal's structure and ground state.", "A partly filled 5f shell has several states in r²SCAN, and a calculation can end in one that is up to 0.1 eV per atom above the lowest, with another gap and another ranking of the magnetic orders. In our tests, r²SCAN's volumes for metals with moments on plutonium ran from 6% too small to 10% too large.", "The ground state's moments on plutonium are the spins alone, without the orbital moments that spin–orbit coupling brings. The real moments on plutonium, and their order, may be quite different, and in many such metals they vanish.", "DFT can miss strong correlation in the 5f bands of plutonium, so the real states at the Fermi level may be quite different.", "r²SCAN can give a metal moments that are too large, or that the real one lacks, and can choose the wrong order."], "caution": "The crystal's structure or ground state is in some doubt; see the notes after the results.", "structure": {"cell": {"a": 4.656, "c": 7.494}, "sites": [["Pu", "1a", 0, 0, 0], ["Ir", "1b", 0, 0, 0.5], ["In", "1c", 0.5, 0.5, 0], ["In", "4i", 0, 0.5, 0.3018]], "relaxed_in": "r²SCAN", "starting_structure": "a calculated one from the Alexandria database"}, "values": {"sites": {"Ir": {"isomer_shift_mm_per_s": -0.7, "quadrupole_splitting_mm_per_s": -0.21, "Vzz_1e21_V_per_m2": -1.36, "asymmetry": 0, "Vzz_axis": "along c", "contact_hyperfine_field_T": null}}}, "ground_state": {"method": "r²SCAN", "program": "dft", "energy_above_hull_meV_per_atom": 0, "magnetic_order": "antiferromagnetic"}, "notes_on_the_results": {"notes": ["The parameters are for atoms at rest. Velocities are for the γ ray of 73 keV. The splitting has the sign of eQVzz, for the ground level's tabulated quadrupole moment Q of +751 mb (Stone, IAEA, INDC(NDS)-0833, 2021).", "At Ir the calculation gives a contact hyperfine field of size 12.9 T.", "By Löwdin's projections in the DFT code, Ir's d orbitals hold 8.21 electrons, and dxy + dx²−y² − (dxz + dyz)/2 − dz² is 0.00, with z along the axis of Vzz. These counts move charge from anions to cations, so they compare only between sites with like neighbours, and to about 0.03 electron. A positive imbalance makes Vzz more positive, but uneven p orbitals, which aren't counted, often outweigh it.", "The isomer shift is against Ir metal, from the density at the nucleus by a straight line that is fitted to the measured shifts of 7 sites. So few sites make the known error itself unsure, and five of them are complex ions, which we calculated in salts of our own choice.", "The remaining notes are on the crystal's structure and ground state.", "Spin–orbit coupling takes the ground state's density of states at the Fermi level from 0.52 to 0.69 per eV per atom. So large a change may come from a sharp peak, and is then unreliable."]}, "run_times": {"this_property": ["r²SCAN single point with electric field gradients (14 atoms, 588 k-points, spin-polarised): 60 s on 16 vCPUs (Intel Xeon).", "r²SCAN single point with electric field gradients on a coarser k-mesh as a check (14 atoms, 288 k-points, spin-polarised): 2.8 min on 4 vCPUs (Intel Xeon).", "r²SCAN single point (14 atoms, 288 k-points, spin-polarised): 41 s on 16 vCPUs (Intel Xeon).", "Together these used 38 vCPU-minutes."]}}